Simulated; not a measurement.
{"formula": "CaEuH2Cl2", "space_group": "P4mm", "property": "magnetic ordering temperature, exchange couplings and magnons", "method": {"name": "r²SCAN+U (U = 5.4 eV on Eu) linear response, with a classical Monte Carlo", "program": "The DFT code and UppASD 6.0.2", "known_error": "It gave 0.5 to 2.9 times the measured one, and came within a quarter for none."}, "notes": ["These values belong to the calculated collinear order, which may well not be the real one, and another order would have others.", "The spins are turned slightly, with all the electrons free to relax, and the energy is mapped on E = −Σ J e·e over pairs of unit vectors, so a positive J favours parallel spins.", "The Curie–Weiss temperature is much rougher than an ordering temperature, and can have the wrong sign where couplings compete.", "A coupling's neighbours are the number of such pairs that an atom of its first site has, on average.", "With the same couplings, quantum spins S would have mean-field and Curie–Weiss temperatures (S + 1)/S times as large as these classical ones.", "The model leaves out the spins' dipolar energy, which matters where they order at a few kelvin.", "With a U the couplings and magnons may still be too strong. Classical spins order too low, which can hide that in the temperature.", "The remaining notes are on the crystal's structure and ground state.", "r²SCAN can make the volume of a compound of divalent Eu 5% too small.", "r²SCAN puts europium's filled 4f states too high, so the real gap may be much wider than r²SCAN's.", "r²SCAN can choose the wrong magnetic order, or give one to a crystal that really has none."], "caution": "The crystal's structure or ground state is in some doubt; see the notes after the results.", "values": {"curie_temperature_K": 1.8, "mean_field_temperature_K": 2.5, "curie_weiss_temperature_K": 2.5, "model_keeps_the_order": true, "magnon_bandwidth_meV": 0.3, "spin_wave_stiffness_meV_Å2": 0.64, "exchange_stiffness_pJ_per_m": 0.02, "mean_spins_with_what_they_induce_μB": {"Eu": 7.0}, "chief_couplings": [{"pair": "Eu–Eu", "distance_Å": 3.92, "neighbours": 4, "J_meV": 0.08}, {"pair": "Eu–Eu", "distance_Å": 5.55, "neighbours": 4, "J_meV": 0.04}, {"pair": "Eu–Eu", "distance_Å": 6.86, "neighbours": 2, "J_meV": 0.11}]}, "structure": {"cell": {"a": 3.923, "c": 6.865}, "sites": [["Ca", "1a", 0, 0, 0], ["Eu", "1b", 0.5, 0.5, 0.3952], ["H", "2c", 0.5, 0, 0.1913], ["Cl", "1a", 0, 0, 0.5531], ["Cl", "1b", 0.5, 0.5, 0.8513]], "relaxed_in": "r²SCAN", "starting_structure": "a calculated one from the Open Quantum Materials Database"}, "ground_state": {"method": "r²SCAN", "program": "dft", "energy_above_hull_meV_per_atom": 5, "magnetic_order": "ferromagnetic", "kind_of_order_is_decided_in_this_method": false}, "notes_on_the_results": {"notes": ["Europium's couplings are weak, so they can be sensitive to the PAW data, to the U, and to the orbitals on which that acts, which here are orthogonalised pseudo-atomic ones.", "In this calculation it is an insulator.", "All of one atom's couplings add up to: Eu +0.64 meV. The model fades them out between 7 and 14 Å, and each sum is of the faded ones, though the chief couplings are given whole.", "In the model this order is stable against every small turn, so no spiral, canting or other order lies lower.", "The magnons are from linear spin-wave theory without anisotropy. Their stiffness is the geometric mean of three principal values that run from 0.44 to 1.4 meV Å².", "The response is on a k-mesh of 216 points, with a smearing of 0.05 eV.", "The remaining notes are on the crystal's structure and ground state.", "The magnetic order is undecided, since the lowest states are too close to rank with confidence.", "The gap depends on the order: in r²SCAN and on the same k-points, another state, with opposed spins and no net moment, has a gap that is 0.07 eV wider."]}, "run_times": {"this_property": ["r²SCAN+U single point (6 atoms, 128 k-points, spin-polarised, light settings): 12 s on 4 vCPUs (Intel Xeon).", "r²SCAN+U single point with exchange couplings (6 atoms, 216 k-points, spin-polarised): 4.2 min on 4 vCPUs (Intel Xeon).", "UppASD, classical Heisenberg Monte Carlo temperature scan with the model's ground state and spin waves (1 spin and 48 couplings per cell, supercells of some thousands of spins): 80 s on 2 vCPUs (Intel Xeon).", "Together these used 20 vCPU-minutes."]}}